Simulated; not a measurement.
{"formula": "K4PtO4", "space_group": "I4/m", "property": "band gap", "method": {"name": "HSE06, without phonons or spin–orbit coupling", "program": "dft", "known_error": "In our one test on a magnet of a 4d or 5d metal HSE06's gap was about 2 eV wider than the measured one, and in 44 magnetic insulators of 3d metals it missed by 0.7 eV on average."}, "notes": ["The least direct gap is taken within one spin.", "HSE06's band edges were sought on its k-mesh, at points where the ground state's bands lie at or near their edges, and where its own levels pointed to a narrower gap. So a place that symmetry doesn't fix is usually taken from those bands, and is only rough.", "HSE06 with spin–orbit coupling isn't set up here for magnets.", "Spin–orbit coupling, which is left out, may change this gap.", "Coordinates of k are in the reciprocal axes of the conventional cell.", "The remaining notes are on the crystal's structure and ground state.", "Without a U, r²SCAN can turn an insulating oxide or halide with moments into a metal.", "The magnetic orders were compared without spin–orbit coupling, which is strong on Pt, and can change which is lowest.", "r²SCAN can give a metal moments that are too large, or that the real one lacks, and can choose the wrong order."], "caution": "Some of these results are doubtful; see the notes after them.", "structure": {"cell": {"a": 7.803, "c": 5.335}, "sites": [["K", "8h", 0.2054, 0.4108, 0], ["Pt", "2a", 0, 0, 0], ["O", "8h", 0.0763, 0.7628, 0]], "relaxed_in": "r²SCAN", "starting_structure": "a calculated one from the Alexandria database"}, "values": {"band_gap_eV": 0.96, "gap_type": "indirect", "valence_top_at": "zone-boundary point k = (1, 0, 0)", "conduction_bottom_at": "near k = (0.5, 0.5, 0.5)", "least_direct_gap_eV": 1.24, "least_direct_gap_at": "zone-boundary point k = (0.5, 0.5, 0)", "band_gap_with_spin_orbit_eV": null, "sizes_of_the_largest_moments_within_atomic_spheres_μB": {"Pt": 0.71, "O": 0.32}}, "ground_state": {"method": "r²SCAN", "program": "dft", "energy_above_hull_meV_per_atom": 8, "band_gap_eV": 0.0, "band_gap_with_spin_orbit_eV": 0.0, "magnetic_order": "ferromagnetic", "kind_of_order_is_decided_in_this_method": false}, "notes_on_the_results": {"notes": ["Both edges belong to the minority spin.", "HSE06's state is the lower of two that were found with the d or f orbitals filled differently, by 24 meV per atom.", "HSE06 can hold up moments and open a false gap in a compound of a 4d or 5d metal that is really a metal, as many ruthenates and molybdates are.", "The structure was relaxed as a metal's, since r²SCAN leaves it no gap.", "The remaining notes are on the crystal's structure and ground state.", "The crystal lies 8 meV per atom above another structure of this formula, one built by analogy with a form of K₄IrO₄, in space group C2/m.", "The magnetic order is undecided, since the lowest states are too close to rank with confidence.", "The Pt ions lie on a symmetry axis and, by a rough count from the net moment, may have their d level partly filled. Uniform strains that split it led to no clearly lower state, but no run started from a Jahn–Teller distortion that alternates from ion to ion. So r²SCAN could have missed a gap that needs such a distortion, or an order of the orbitals or charges.", "Spin–orbit coupling takes the ground state's density of states at the Fermi level from 0.57 to 0.40 per eV per atom. So large a change may come from a sharp peak, and is then unreliable. The coupling's change in the states at the Fermi level is only rough, above all near a band's edge, since its tetrahedra aren't corrected for the bands' curvature."]}, "run_times": {"this_property": ["HSE06 single point with band energies, 3 runs (9 atoms, 5×5×5 k-mesh, spin-polarised): from 42 s to 2.4 min (both of those: bands at 7 k-points) on 16 vCPUs (Intel Xeon), summing to 5.0 min.", "PBEsol+U single point, 2 runs (9 atoms, 3×3×3 k-mesh, spin-polarised): 6 to 7 s each on 4 vCPUs (Intel Xeon).", "PBEsol+U search for the lowest filling of the orbitals (9 atoms, 3×3×3 k-mesh, spin-polarised, light settings): 55 s on 4 vCPUs (Intel Xeon).", "PBEsol+U single point (9 atoms, 3×3×3 k-mesh, spin-polarised): 8 s on 4 vCPUs (Intel Xeon).", "Together these used 85 vCPU-minutes."]}}